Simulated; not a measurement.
{"formula": "PdCu5", "space_group": "C2/m", "property": "optical response and colour of a metal", "method": {"name": "r²SCAN", "program": "dft", "known_error": "In our tests on 21 metals, its reflectance near 633 nm missed the measured one by 4 percentage points in the median, but by 19 to 28 in copper, TiN and AuAl₂, and in an earlier test by 38 in VN."}, "notes": ["The spectrum is that of independent particles, without local fields or spin–orbit coupling. The free electrons' damping isn't calculated, but taken as 0.1 eV. The transitions between bands are smeared by 0.1 eV, and their lifetimes, which would smooth peaks and dips, are left out.", "A reflectance is a flat surface's at normal incidence, and the colour is that of its mirror reflection in daylight. They and ε are means over polarisations. The film is free-standing and has that mean ε, and the sunlight is AM1.5G. The sphere is far smaller than the wavelength, and a value for a range is a mean over photon energy.", "r²SCAN puts the filled d bands of Cu too high, so any transitions from them begin too low, in a true metal by some tenths of an eV.", "The lowest plasmon is taken as the first energy at which ε₁ rises through zero with an ε₂ under 2, or under 5 if that zero is sharp."], "structure": {"cell": {"a": 8.109, "b": 3.639, "c": 5.169, "beta": 108.13}, "sites": [["Pd", "2a", 0, 0, 0], ["Cu", "2c", 0, 0, 0.5], ["Cu", "4i", 0.3286, 0, 0.6596], ["Cu", "4i", 0.3345, 0, 0.1747]], "relaxed_in": "r²SCAN", "starting_structure": "a calculated one from the Alexandria database"}, "values": {"unscreened_plasma_energy_of_free_electrons_eV": 7.32, "least_unscreened_plasma_energy_over_polarisations_eV": 7.02, "polarisation_of_plasmon_and_onset": "in the direction in which the crystal conducts best", "lowest_plasmon_eV": null, "interband_onset_eV": null, "reflectance_percent": {"450 nm": 56, "550 nm": 63, "633 nm": 68, "650 nm": 68}, "permittivity_at_633_nm": {"ε1": -11, "ε2": 14}, "interband_ε2": {"0.5 eV": 36, "0.75 eV": 31, "1 eV": 15, "1.25 eV": 12, "1.5 eV": 14, "2 eV": 13, "3 eV": 8.8, "5 eV": 5.4}, "plasmonic_quality_−ε1/ε2_at_633_nm": 0.82, "colour_CIELAB": {"L*": 84, "a*": 1, "b*": 7, "C*": 7}, "sunlight_absorbed_by_an_opaque_piece_percent": 27, "daylight_through_a_10_nm_film_percent": 32, "width_of_hyperbolic_range_eV": 0.0, "absorption_of_a_small_sphere_in_water_um2_per_um3": {"400 to 700 nm": 23, "700 to 1350 nm": 4.1}, "mean_interband_ε2_from_800_to_2500_nm": 20}, "ground_state": {"method": "r²SCAN", "program": "dft", "energy_above_hull_meV_per_atom": 6, "magnetic_order": "none"}, "notes_on_the_results": {"notes": ["The free electrons' plasma energy is 7.32 eV (7.8 at 24° from a, 7.1 along b and 7.0 at 42° from c). The plasmon is given for light polarised in the direction in which the crystal conducts best. That polarisation's ε₁ first rises through zero at 4.92 eV, but with an ε₂ of 5.3 that is too damped to count as a plasmon. That polarisation has no plasmon up to 24 eV.", "Up to 8 eV, the mean ε₂ of the transitions between bands has local peaks of 15 at 1.6 eV and 6.4 at 5.3 eV. For light polarised in the direction in which the crystal conducts best, the ε₂ of the transitions between bands is already over 1 at 0.3 eV, the lowest energy that is looked at, so no onset is given.", "At 633 nm, depending on the polarisation, the reflectance runs from 66 to 69%, a contrast of 4 points by the unrounded values.", "Between 0.5 and 5 eV, a small sphere of it in water absorbs with its most prominent peak at 4.64 eV, where its cross-section for each volume is 78 μm² per μm³ and ε is −0.95 + 4.8i for the polarisation that absorbs most. The sphere's plasmon needs ε₁ near −3.5 and a small ε₂.", "From 4.88 eV to 5.17 eV, ε₁ is negative for one polarisation and positive for another. But to count as hyperbolic it has to be larger in size than ε₂ in both, and no such range is 0.05 eV wide. Within that stretch it comes nearest at 4.93 eV, where ε is −0.24 + 5.2i nearly perpendicular to the ab plane and 0.21 + 5.0i along b."]}, "run_times": {"this_property": ["r²SCAN single point with independent-particle optics (6 atoms, 972 k-points, 87 bands, k·p interpolation between the k-points): 96 s on 4 vCPUs (AMD EPYC)."]}}